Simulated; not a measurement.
{"formula": "C14H16CuN6S2", "space_group": "Cmc2_1", "property": "band gap", "method": {"name": "HSE06, without phonons or spin–orbit coupling", "program": "dft", "known_error": "In our tests on 44 magnetic insulators of 3d metals, HSE06 missed the measured gap, mostly an edge of absorption, by 0.7 eV on average, and was usually too wide."}, "notes": ["Excitations within a partly filled d shell can absorb light far below this gap.", "Coordinates of k are in the reciprocal axes of the conventional cell.", "The remaining notes are on the crystal's structure and ground state.", "r²SCAN+rVV10 can choose the wrong magnetic order, or give one to a crystal that really has none."], "caution": "The crystal's structure or ground state is in some doubt; see the notes after the results.", "values": {"band_gap_eV": 3.16, "gap_type": "direct", "valence_top_at": "zone-boundary point k = (1, 0, 0)", "conduction_bottom_at": "zone-boundary point k = (1, 0, 0)", "least_direct_gap_eV": 3.16, "sizes_of_the_largest_moments_within_atomic_spheres_μB": {"Cu": 0.73}}, "structure": {"cell": {"a": 17.821, "b": 14.154, "c": 6.515}, "sites": [["Cu", "4a", 0, 0.1286, 0.0018], ["C", "4a", 0, 0.0816, 0.4944], ["C", "4a", 0, 0.3297, 0.8147], ["C", "8b", 0.12, 0.3597, 0.2045], ["C", "8b", 0.1449, 0.1603, 0.8036], ["C", "8b", 0.157, 0.0864, 0.1169], ["C", "8b", 0.2211, 0.1578, 0.7696], ["C", "8b", 0.2337, 0.083, 0.0989], ["C", "8b", 0.2314, 0.3826, 0.419], ["N", "4a", 0, -0.006, 0.0701], ["N", "4a", 0, 0.258, 0.9049], ["N", "8b", 0.1121, 0.1244, 0.9722], ["N", "8b", 0.1571, 0.3905, 0.3899], ["H", "8b", 0.0605, 0.3737, 0.2212], ["H", "8b", 0.1078, 0.1917, 0.6909], ["H", "8b", 0.1275, 0.2842, 0.1771], ["H", "8b", 0.1238, 0.413, 0.5064], ["H", "8b", 0.1289, 0.0577, 0.2508], ["H", "8b", 0.1404, 0.3988, 0.0702], ["H", "8b", 0.2329, 0.4482, 0.7204], ["H", "8b", 0.2432, 0.1868, 0.6283], ["S", "4a", 0, 0.186, 0.3944], ["S", "4a", 0, 0.4294, 0.6918]], "relaxed_in": "r²SCAN+rVV10", "starting_structure": "a measured one from the Crystallography Open Database"}, "ground_state": {"method": "r²SCAN+rVV10", "program": "dft", "energy_above_hull_meV_per_atom": 197, "band_gap_eV": 1.4, "magnetic_order": "ferromagnetic", "kind_of_order_is_decided_in_this_method": false}, "notes_on_the_results": {"notes": ["Both edges belong to the minority spin.", "The conduction bands are as low at the zone-boundary point k = (0.5, 0.5, 0), to within 0.01 eV.", "The remaining notes are on the crystal's structure and ground state.", "The magnetic order is undecided, since the lowest states are too close to rank with confidence."]}, "run_times": {"this_property": ["HSE06 single point with band energies (78 atoms, 12 k-points, bands at 3 k-points, spin-polarised): 1.7 min on 32 vCPUs (AMD EPYC)."]}}